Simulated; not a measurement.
{"formula": "IrSbSe", "space_group": "P2_13", "property": "point defect", "of": {"defect": "S on Se's site"}, "method": {"name": "HSE06 supercell at one k-point, with the atoms held where r²SCAN left them after a search in PBEsol, and corrected for its size", "program": "VASP 6.6.1, with our DFT code for the band gap and the permittivities, and pydefect 0.10.1 for the correction", "known_error": "This sort of defect wasn't checked systematically, but donors' levels deeper than 0.1 eV were 0.3 eV from measured ones on average, and anion vacancies' 0.5 eV."}, "notes": ["An electron that might trap itself beside it wasn't sought. Only the nearest neighbours are listed, so longer bonds may be left out.", "The remaining notes are on the crystal's structure and ground state.", "The gap in r²SCAN is typically 20 to 30% too narrow, by our tests."], "caution": "Some of these results are doubtful; see the notes after them.", "structure": {"cell": {"a": 6.229}, "sites": [["Ir", "4a", 0.254, 0.254, 0.254], ["Sb", "4a", 0.626, 0.626, 0.626], ["Se", "4a", 0.8703, 0.8703, 0.8703]], "relaxed_in": "r²SCAN", "starting_structure": "a calculated one from the Materials Project"}, "values": {"host_band_gap_eV": 1.91, "stable_charges": [0], "transition_levels": []}, "ground_state": {"method": "r²SCAN", "program": "our DFT code", "energy_above_hull_meV_per_atom": 0, "magnetic_order": "none"}, "notes_on_the_results": {"notes": ["Charges from +2 to −2 were calculated, in a supercell of 48 atoms whose images lie 10.8 Å apart. There, at one mean-value k-point, away from Γ, VASP relaxed 13 defect structures with PBEsol, and then, with r²SCAN, the best at each charge that the defect held. A relaxation stops, often at its first step in the second functional, once it is predicted to gain under 4 meV more in the first or 8 meV in the second, and that gain is counted. One that runs out of steps may have up to 50 meV left. The size correction (after Kumagai and Oba) uses a static permittivity of 20.", "VASP then ran HSE06 on one of the defect's structures and on the perfect cell, with the atoms held. Those are the states that were stable in r²SCAN or might become so, and the hybrid hasn't tested any other charge. The valence-band top is the perfect cell's highest level, moved by r²SCAN's step from its k-point to the true top, and the gap of 1.9 eV is HSE06's by our DFT code. These values leave out spin–orbit coupling, which narrows the ground state's gap by 0.07 eV.", "The defect is neutral at every Fermi level, with no level found in the gap. No positive state was found to be stable in the gap. No negative state was found to be stable in the gap.", "Counting from the valence-band top, the study from r²SCAN's energies, in the same gap, has no level in the gap.", "At a charge of 0, it has 3 Ir at 2.52 Å and 1 Sb at 2.56 Å, where Se had 3 Ir at 2.57 Å and 1 Sb at 2.64 Å.", "Another form of this crystal is 2 meV per atom lower, so this one may be unstable to a distortion that this supercell can't hold."]}, "run_times": {"this_property": ["Our DFT code, r²SCAN single point (12 atoms, 54 k-points): 10 s on 4 vCPUs (AMD EPYC).", "Our DFT code, HSE06 single point with band energies (12 atoms, 54 k-points, bands at 4 k-points): 95 s on 16 vCPUs (AMD EPYC).", "Our DFT code, r²SCAN single point with band energies (12 atoms, 5×5×5 k-mesh, bands at 4 k-points): 13 s on 4 vCPUs (AMD EPYC).", "Our DFT code, r²SCAN DFPT Γ-point phonons, permittivity and Born charges with their ground state (12 atoms, 54 k-points, further k-points of its own for the field's response): 41 s on 16 vCPUs (AMD EPYC).", "pydefect, finite-size charge corrections, 12 runs: 2 to 3 s each on 4 vCPUs, summing to 26 s.", "Its runs, timed or not, include those on the perfect crystal, and the semilocal search for the defect's structures."]}}